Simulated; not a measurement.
{"material": "amorphous Al₅₈B₄₂ oxynitride with 30% N", "family": "silicate glasses and oxynitrides", "design": {"base": "Al", "second": "B", "second_percent": 42, "third": null, "third_percent": 0, "fourth": null, "fourth_percent": 0, "nitrogen": 30}, "nominal_atomic_percent": {"Al": 25.17, "B": 18.23, "N": 16.98, "O": 39.62}, "method": "One cell of this glass, which learned potentials quenched from the melt and DFT then relaxed. One cell's values scatter about the glass's. Springs kept the hot anions from pairing. So fast a quench leaves more disorder than a real glass has, and the composition may really crystallise or unmix. VASP then calculated the cells in r²SCAN+rVV10 at one k-point, without spin. A cell counts as relaxed if no force is over 0.15 eV/Å. A learned potential proposes how the ions follow a strain or a field, and directions in which it slides are pinned. That can leave one cell's modulus a fifth too high. The moduli are Voigt's averages, an upper bound. Neighbours are counted within 1.32 times the cation's usual distance to its three nearest anions, and their means are over the cations. The mean bond length averages each kind of bond's median. The formation energy is from the elements' crystals and molecules, whose runs had their own cutoff and k-meshes, with no correction. The electrons' responses are plain r²SCAN's. The spectrum is of independent electrons on a finer mesh, with the empty bands raised by HSE06's shift. Tauc's line is fitted where α is 30,000 to 200,000 per cm, and no gap is given where it ends well below the cells' lowest transitions. The index is at 633 nm, from ε∞ in a finite field, with that spectrum's dispersion.", "check_against_measurements": {"summary": "Against measurements on dense films and bulk glasses of oxides and oxynitrides, this method's mean error, and its root-mean-square error in a change, were: density 1% low and 5% (45 cases); Young's modulus 18% low and 21% (29 cases); index 1% high and 3% (34 cases); dielectric constant κ 3% low and 37% (76 cases); Tauc gap 13% low and 23% (31 cases, and 1 with no value). Over amorphous materials of all sorts, they were 1% high and 2% for 50 bond lengths, and 1% high and 13% for 53 coordination numbers. No formation energy or thermal conductivity was compared.", "properties": {"density": {"bar": "met", "least_change_taken_as_resolved": "12%"}, "Young's modulus": {"bar": "missed, with an error in a change of 21% (23% among films), against a bar of 11% and 64% for predicting no change", "least_change_taken_as_resolved": "26%"}, "refractive index": {"bar": "missed, with an error in a change of 4.1% among films, against a bar of 3.5% and 19% for predicting no change", "least_change_taken_as_resolved": "7%"}, "dielectric constant κ": {"bar": "missed, with an error in a change of 37% (45% among films), against a bar of 15% and 90% for predicting no change", "least_change_taken_as_resolved": "57%"}, "Tauc gap": {"bar": "missed, with an error in a change of 23%, against a bar of 9% and 39% for predicting no change", "least_change_taken_as_resolved": "26%"}, "mean bond length": {"bar": "missed, with an error in a change of 2.7% among films, against a bar of 2% and 22% for predicting no change", "least_change_taken_as_resolved": "4%"}, "mean coordination number": {"bar": "missed, with an error in a change of 13% (15% among films), against a bar of 10% and 69% for predicting no change", "least_change_taken_as_resolved": "17%"}}}, "atoms_in_the_cell": {"Al": 25, "B": 18, "N": 17, "O": 39}, "density_g_per_cm3": 2.812, "youngs_modulus_gpa": 154.683, "mean_coordination": 3.86, "mean_bond_length_angstrom": 1.701, "formation_energy_ev_per_atom": -2.362, "bulk_modulus_gpa": 116.678, "shear_modulus_gpa": 60.468, "failures": [], "structure_from_the_learned_potential": {"cubic_cell_side_angstrom": 10.079, "positions_angstrom": {"Al": [[3.633, 0.628, 8.536], [1.257, 4.882, 9.206], [3.486, 5.852, 4.74], [8.904, 7.934, 1.553], [2.746, 8.443, 5.107], [7.255, 4.737, 4.715], [7.415, 7.331, 8.765], [2.502, 6.867, 7.693], [1.812, 3.43, 1.989], [0.96, 1.867, 7.468], [10.056, 7.692, 8.863], [1.739, 9.148, 0.548], [6.91, 9.917, 7.317], [4.773, 3.562, 6.314], [7.705, 9.149, 4.072], [6.995, 0.91, 1.852], [4.723, 8.444, 8.993], [2.013, 0.752, 3.196], [7.085, 1.848, 5.264], [6.056, 8.531, 1.595], [8.08, 7.313, 6.114], [5.404, 6.641, 6.687], [6.233, 4.576, 9.445], [4.139, 1.353, 1.523], [9.053, 2.816, 9.892]], "B": [[5.125, 8.049, 4.101], [2.724, 2.995, 9.699], [8.754, 5.56, 0.078], [9.009, 6.79, 3.653], [3.527, 3.076, 3.965], [7.473, 5.307, 2.105], [1.213, 7.237, 2.889], [9.843, 1.643, 1.87], [9.381, 0.16, 8.967], [0.848, 5.132, 4.013], [3.026, 1.208, 5.665], [1.42, 4.547, 6.398], [6.432, 3.022, 2.66], [3.669, 5.237, 0.715], [6.492, 2.594, 8.122], [3.63, 7.15, 2.425], [9.55, 3.438, 5.626], [9.126, 0.871, 5.841]], "N": [[7.724, 9.262, 2.152], [4.929, 7.618, 2.709], [4.383, 7.472, 5.208], [2.637, 0.164, 4.792], [8.111, 6.471, 2.576], [2.569, 4.24, 0.441], [7.88, 0.165, 5.591], [8.801, 7.823, 4.58], [3.645, 2.485, 5.309], [0.625, 3.384, 6.428], [3.059, 2.292, 2.792], [6.915, 4.312, 2.963], [2.557, 7.299, 3.414], [0.311, 9.392, 9.506], [9.619, 4.563, 9.698], [8.794, 7.007, 10.047], [0.317, 6.334, 3.476]], "O": [[4.298, 5.21, 6.255], [6.563, 5.827, 8.278], [1.878, 7.856, 6.481], [5.311, 3.306, 8.039], [6.789, 1.854, 3.464], [5.42, 0.127, 1.336], [3.257, 6.434, 1.275], [6.68, 8.104, 7.181], [8.538, 1.759, 1.293], [6.826, 6.144, 5.623], [7.283, 3.02, 9.162], [8.134, 9.753, 8.63], [6.101, 7.982, 9.966], [2.709, 1.134, 7.13], [4.892, 4.971, 0.343], [9.656, 1.562, 8.758], [3.162, 9.214, 9.442], [0.729, 8.097, 1.844], [0.586, 2.451, 1.111], [0.901, 3.989, 3.33], [6.794, 1.66, 7.195], [3.584, 1.908, 9.877], [0.224, 0.929, 2.903], [4.196, 7.105, 8.039], [1.78, 2.947, 8.753], [8.978, 4.565, 5.138], [8.863, 2.243, 5.373], [1.972, 5.122, 7.512], [0.158, 0.601, 6.473], [3.77, 4.412, 3.724], [5.986, 9.058, 4.345], [6.339, 3.437, 5.494], [1.461, 6.761, 9.157], [1.684, 5.248, 5.209], [8.996, 7.218, 7.565], [2.649, 0.059, 1.689], [7.508, 5.061, 0.686], [5.799, 2.517, 1.543], [5.18, 9.971, 8.129]]}}, "structure_relaxed_by_dft": {"cubic_cell_side_angstrom": 10.074, "positions_angstrom": {"Al": [[3.632, 0.627, 8.538], [1.254, 4.878, 9.206], [3.497, 5.845, 4.737], [8.905, 7.944, 1.538], [2.745, 8.427, 5.111], [7.258, 4.738, 4.715], [7.406, 7.333, 8.756], [2.502, 6.856, 7.695], [1.805, 3.428, 2.0], [0.958, 1.871, 7.472], [10.051, 7.693, 8.85], [1.735, 9.134, 0.553], [6.91, 9.911, 7.319], [4.773, 3.558, 6.312], [7.691, 9.152, 4.058], [6.978, 0.916, 1.848], [4.717, 8.441, 8.993], [2.002, 0.739, 3.203], [7.082, 1.849, 5.261], [6.053, 8.522, 1.595], [8.074, 7.322, 6.104], [5.412, 6.627, 6.696], [6.225, 4.576, 9.434], [4.121, 1.338, 1.527], [9.042, 2.816, 9.889]], "B": [[5.124, 8.049, 4.104], [2.723, 2.995, 9.701], [8.745, 5.561, 0.067], [9.005, 6.788, 3.642], [3.534, 3.068, 3.957], [7.467, 5.308, 2.089], [1.217, 7.234, 2.893], [9.831, 1.643, 1.874], [9.38, 0.158, 8.968], [0.85, 5.136, 4.026], [3.031, 1.205, 5.658], [1.443, 4.54, 6.4], [6.421, 3.031, 2.655], [3.664, 5.239, 0.715], [6.482, 2.586, 8.116], [3.641, 7.144, 2.426], [9.554, 3.443, 5.62], [9.126, 0.866, 5.832]], "N": [[7.722, 9.265, 2.143], [4.944, 7.595, 2.713], [4.389, 7.471, 5.216], [2.646, 0.155, 4.795], [8.124, 6.459, 2.559], [2.57, 4.239, 0.448], [7.885, 0.161, 5.589], [8.787, 7.82, 4.564], [3.655, 2.479, 5.305], [0.636, 3.386, 6.422], [3.053, 2.282, 2.793], [6.915, 4.315, 2.959], [2.564, 7.296, 3.41], [0.313, 9.391, 9.509], [9.608, 4.563, 9.683], [8.781, 7.009, 10.032], [0.328, 6.337, 3.487]], "O": [[4.307, 5.206, 6.248], [6.548, 5.83, 8.259], [1.874, 7.846, 6.483], [5.299, 3.304, 8.039], [6.775, 1.854, 3.467], [5.403, 0.117, 1.352], [3.253, 6.448, 1.264], [6.676, 8.104, 7.172], [8.523, 1.76, 1.292], [6.827, 6.146, 5.615], [7.281, 3.019, 9.148], [8.124, 9.746, 8.637], [6.099, 7.982, 9.958], [2.71, 1.139, 7.136], [4.887, 4.97, 0.338], [9.651, 1.565, 8.754], [3.16, 9.206, 9.443], [0.719, 8.096, 1.845], [0.577, 2.459, 1.116], [0.903, 3.992, 3.341], [6.776, 1.651, 7.182], [3.578, 1.896, 9.882], [0.215, 0.929, 2.912], [4.195, 7.106, 8.033], [1.77, 2.944, 8.76], [8.986, 4.58, 5.135], [8.861, 2.25, 5.362], [1.989, 5.112, 7.522], [0.164, 0.61, 6.474], [3.778, 4.409, 3.715], [5.971, 9.08, 4.334], [6.346, 3.442, 5.504], [1.457, 6.76, 9.155], [1.709, 5.248, 5.212], [8.99, 7.224, 7.553], [2.637, 0.049, 1.694], [7.491, 5.054, 0.669], [5.79, 2.515, 1.54], [5.179, 9.967, 8.128]]}}, "run_times": ["melt and quench on the learned potential PET-MAD-S 1.6 (with VASP's single points, to correct its pressure), 6 runs (97 to 99 atoms): 6,428 to 7,538 s each on 4 vCPUs (AMD EPYC).", "r²SCAN+rVV10 relaxation in VASP, 6 runs (97 to 99 atoms): 246 to 533 s each on 16 vCPUs (AMD EPYC, Intel Xeon).", "r²SCAN response to a field in VASP, 4 runs (97 to 99 atoms): 298 to 829 s each on 16 vCPUs (AMD EPYC, Intel Xeon).", "r²SCAN+rVV10 force constants in VASP, 4 runs (97 to 99 atoms): 438 to 540 s each on 16 vCPUs (AMD EPYC, Intel Xeon).", "r²SCAN+rVV10 elastic constants in VASP, 6 runs (97 to 99 atoms): 464 to 1,943 s each on 16 vCPUs (AMD EPYC, Intel Xeon).", "HSE06 levels in VASP, 4 runs (97 to 99 atoms): 92 to 134 s each on 16 vCPUs (AMD EPYC).", "r²SCAN optical spectrum in VASP, 4 runs (97 to 99 atoms): 398 to 593 s each on 16 vCPUs (AMD EPYC)."]}